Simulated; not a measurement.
{"formula": "La3Ir8In", "space_group": "R3m", "property": "Bader charges", "method": {"name": "r²SCAN, with Bader's analysis of the density", "program": "our DFT code", "known_error": "In our tests on over 100 crystals, our DFT code's and VASP's mean charges of an element differed by 0.01 e in the median, and by about 0.3 e at most, in perchlorates, where our DFT code's match a calculation with all the electrons."}, "notes": ["Sites are numbered by element in the order of the structure's list, and are given only where an element's atoms differ by 0.05 e or more.", "A Bader charge is not an oxidation state: in a salt it's usually smaller, and in an alloy it also counts how the atoms share the space.", "Our own script averages the atoms' charges, and gives any maximum of the density on a bond between two like atoms of a non-metal or metalloid to those atoms.", "Electrons between the atoms, as in an electride, count as an atom's unless the density has a maximum there.", "The values leave out spin–orbit coupling."], "values": {"mean_charges_e": {"La": 1.5, "Ir": -0.66, "In": 0.74}, "charges_of_unlike_sites_e": {"Ir1": -0.6, "Ir2": -0.71, "Ir3": -0.64, "Ir4": -0.67}, "mean_basin_volumes_Å3": {"La": 18.4, "Ir": 18.9, "In": 17.0}}, "structure": {"cell": {"a": 5.409, "c": 26.493}, "sites": [["La", "3a", 0, 0, 0], ["La", "3a", 0, 0, 0.127], ["La", "3a", 0, 0, 0.5053], ["Ir", "3a", 0, 0, 0.3142], ["Ir", "3a", 0, 0, 0.8143], ["Ir", "9b", 0.166, 0.834, 0.8993], ["Ir", "9b", 0.1681, 0.8319, 0.3965], ["In", "3a", 0, 0, 0.6287]], "relaxed_in": "r²SCAN", "starting_structure": "a calculated one from the Alexandria database"}, "ground_state": {"method": "r²SCAN", "program": "our DFT code", "energy_above_hull_meV_per_atom": 53, "magnetic_order": "none"}, "run_times": {"this_property": ["Our DFT code, r²SCAN single point with Bader charges (12 atoms, 500 k-points): 88 s on 4 vCPUs (Intel Xeon)."]}}